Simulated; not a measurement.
{"formula": "UIr2Ge2", "space_group": "P4/nmm", "property": "plasma frequency and Fermi velocity", "method": {"name": "r²SCAN", "program": "The DFT code and BoltzTraP2 26.3.1", "known_error": "In our tests on 28 metals, its plasma frequencies missed the measured ones by 13% in the median and were mostly too high, most of all in the magnets Fe and FeSn, at 1.7 and 2.6 times the measured."}, "notes": ["BoltzTraP2 interpolated the bands from 288 irreducible k-points. The sums over the Fermi surface are at 300 K, without spin–orbit coupling. The plasma frequency is Drude's, unscreened. All electrons are taken to have one mean free path λ, which isn't calculated. Correlations that make electrons heavier are left out.", "In reality an actinide's 5f bands are much changed by spin–orbit coupling and by correlation, which are left out, so these figures are only a rough guide wherever those bands reach the Fermi level.", "These are the figures of the magnetic order that is given, and can change much with that order.", "The remaining notes are on the crystal's structure and ground state.", "A partly filled 5f shell has several states in r²SCAN, and a calculation can end in one that is up to 0.1 eV per atom above the lowest, with another gap and another ranking of the magnetic orders. In our tests, r²SCAN's volumes for metals with moments on uranium ran from 4% too small to 7% too large.", "DFT can miss strong correlation in the 5f bands of uranium, so the real states at the Fermi level may be quite different.", "r²SCAN can give a metal moments that are too large, or that the real one lacks, and can choose the wrong order."], "caution": "The crystal's structure or ground state is in some doubt; see the notes after the results.", "values": {"plasma_frequency_eV": 2.75, "rms_fermi_velocity_1e5_m_per_s": 2.88, "resistivity_times_mean_free_path_1e-16_ohm_m2": 21.6, "lowest_plasma_frequency_eV": 1.62, "highest_plasma_frequency_eV": 3.16, "resistivity_times_mean_free_path_along_best_axis_1e-16_ohm_m2": 16.9, "resistivity_times_mean_free_path_along_worst_axis_1e-16_ohm_m2": 48.4}, "structure": {"origin_choice": 2, "cell": {"a": 4.23, "c": 10.027}, "sites": [["U", "2c", 0.25, 0.25, 0.2545], ["Ir", "2a", 0.75, 0.25, 0], ["Ir", "2c", 0.25, 0.25, 0.628], ["Ge", "2b", 0.75, 0.25, 0.5], ["Ge", "2c", 0.25, 0.25, 0.8677]], "relaxed_in": "r²SCAN", "starting_structure": "a calculated one from the Materials Project"}, "ground_state": {"method": "r²SCAN", "program": "dft", "energy_above_hull_meV_per_atom": 0, "magnetic_order": "antiferromagnetic"}, "notes_on_the_results": {"notes": ["The plasma frequency is 3.16 eV in the ab plane and 1.62 along c, with a root mean square of 2.75. On their own k-mesh, these sums have 0.62 states per eV and atom at the Fermi level.", "The resistivity times λ is 16.9 × 10⁻¹⁶ Ω m² in the ab plane and 48.4 along c, with a harmonic mean of 21.6.", "The remaining notes are on the crystal's structure and ground state.", "The ground state's moments on uranium are the spins alone, without the orbital moments that spin–orbit coupling brings. The real moments on uranium, and their order, may be quite different, and in many such metals they vanish."]}, "run_times": {"this_property": ["r²SCAN single point with band energies, 5 runs (10 atoms, 576 k-points, spin-polarised): from 58 s (bands at 50 k-points) to 1.9 min (bands at 320 k-points) on 16 vCPUs (AMD EPYC), summing to 7.5 min.", "BoltzTraP2, band interpolation and Boltzmann transport, 3 runs (10 atoms, 16 bands): from 5 s (50 irreducible k-points) to 6 s (288 irreducible k-points) on 4 vCPUs (Intel Xeon), summing to 16 s.", "Together these used 2.0 vCPU-hours."]}}